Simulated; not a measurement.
{"formula": "LiSrVF6", "space_group": "P312", "property": "magnetocrystalline anisotropy and orbital moments", "method": {"name": "r²SCAN with spin–orbit coupling, in the projected form, by second variation", "program": "dft", "known_error": "Our tests hardly cover such a crystal, and so don't give its error. r²SCAN has no unique form for spins that can tilt. On 60 random magnets with small cells, in the DFT code but with older PAW data and coarser k-meshes, the spin–orbit part in its multicollinear form, which we trust less, differed from the projected form's by a median of 21%, and had the other sign for 6. In the projected form, second variation came within 10% of self-consistent runs for 56 of the 58 of those that had both."}, "notes": ["These values belong to the calculated collinear order, which may well not be the real one, and another order would have others.", "The anisotropy is for 0 K, and includes the dipolar energy. We haven't tested the orbital moments against measurements.", "The remaining notes are on the crystal's structure and ground state.", "In our tests on five chlorides and bromides, the gap in r²SCAN with a U was up to 1.5 eV too narrow. We have tested no fluoride, whose gap may be several eV too narrow.", "r²SCAN+U can choose the wrong magnetic order, or give one to a crystal that really has none."], "caution": "Some of these results are doubtful; see the notes after them.", "structure": {"cell": {"a": 5.197, "c": 5.231}, "sites": [["Li", "1a", 0, 0, 0], ["Sr", "1d", "1/3", "2/3", 0.5], ["V", "1e", "2/3", "1/3", 0], ["F", "6l", 0.3461, 0.0369, 0.791]], "relaxed_in": "r²SCAN+U (U = 1 eV on V)", "starting_structure": "a calculated one from the Alexandria database"}, "values": {"anisotropy_constant_MJ_per_m3": -0.2, "anisotropy_energy_meV_per_magnetic_atom": -0.15, "easy_plane_at_right_angles_to": "c", "direction_is_clear_of_the_known_error": null, "spin_magnetisation_T": 0.19, "orbital_moments_μB": {"spins along c": {"V": -0.024}, "spins along [1 −1 0]": {"V": -0.038}}}, "ground_state": {"method": "r²SCAN+U", "program": "dft", "energy_above_hull_meV_per_atom": 10, "magnetic_order": "ferromagnetic", "kind_of_order_is_decided_in_this_method": false}, "notes_on_the_results": {"notes": ["These values may be far off, even in sign, since it is an insulator whose V has 2 of one spin's d orbitals, and none of the other's, over 80% full.", "Spin–orbit coupling is added to the collinear state by second variation. In r²SCAN the spin moments within atomic spheres are V 1.54 μB. This calculation leaves out the U, so its moments and gap differ from the ground state's. Without spin–orbit coupling, and on a rough k-mesh, the gap is about 1.2 eV.", "The spins come out lying in the plane at right angles to c. Along c they cost 0.150 meV per magnetic atom more, so K = −0.197 MJ/m³. In our tests on insulators semilocal functionals have missed by as much as this K, so which direction is easiest is in some doubt.", "In meV per magnetic atom, the energy along [1 −1 0] less that along c is made of −0.148 from spin–orbit coupling in second variation and −0.003 from the dipolar fields between the atoms (without a sample's shape). Half the change in each element's spin–orbit energy is Li +0.000, Sr +0.001, V −0.131, F −0.017. That splits what two elements cause together equally between them, and would add up to the first part if second order were exact.", "Orbital moments are means over a site's atoms, projected on orthogonalised (Löwdin) atomic orbitals, in second variation, and positive where parallel to the atom's spin.", "The anisotropy field 2|K|/M would be 2.60 T, but no field, magnetic hardness or energy product is given as a value where μ₀M is under 0.2 T.", "The dipolar part is summed over the spin density of the run without spin–orbit coupling. It leaves out each atom's field on itself, taking an atom to be all the points that lie nearest to it. With touching spheres as the atoms, it would be −0.006 meV per magnetic atom, in place of −0.003.", "In its projected form, r²SCAN sees the spin density only along the direction that is being tested, so a tilt of the spins away from that direction has no exchange field.", "The finest k-mesh has 648 points, with a smearing of 0.05 eV. The directions are compared by their free energies at that smearing. The PAW data and the cutoff, of 627 eV, are the defaults of the DFT code.", "The remaining notes are on the crystal's structure and ground state.", "The magnetic order is undecided, since the lowest states are too close to rank with confidence.", "The gap depends on the order: in r²SCAN+U and on the same k-points, another state, with opposed spins and no net moment, has a gap that is 0.05 eV wider."]}, "run_times": {"this_property": ["r²SCAN single point (9 atoms, 81 k-points, spin-polarised): 13 s on 4 vCPUs (Intel Xeon).", "NumPy and SciPy, dipolar sum over the spin density: 6 s on 4 vCPUs (Intel Xeon).", "r²SCAN single point with force-theorem magnetic anisotropy, continued from the converged state (9 atoms, 81 k-points, 648-point k-mesh for the non-self-consistent bands, spin-polarised): 87 s on 4 vCPUs (Intel Xeon).", "Together these used 7.1 vCPU-minutes."]}}